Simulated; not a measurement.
{"defect": "a vacancy of O", "place": "4.6 Å into the orthorhombic Hf₀.₅Zr₀.₅O₂ from interface 2, orthorhombic Hf₀.₅Zr₀.₅O₂(100) over amorphous Al₂O₃", "stack": "orthorhombic Hf₀.₅Zr₀.₅O₂(100) on amorphous Al₂O₃", "series": ["the O vacancy in a stack of orthorhombic Hf₀.₅Zr₀.₅O₂(100) on amorphous Al₂O₃, by its depth at interface 2, orthorhombic Hf₀.₅Zr₀.₅O₂(100) over amorphous Al₂O₃"], "model": "The clean cell has 285 atoms and is 11.3 × 11.3 Å in the plane. It repeats 13 Å of orthorhombic Hf₀.₅Zr₀.₅O₂ and 11 Å of amorphous Al₂O₃, with no vacuum. The periodic stack has 13 Å of orthorhombic Hf₀.₅Zr₀.₅O₂(100), at its own lattice, and 11 Å of amorphous Al₂O₃, with two abrupt interfaces and no hydrogen. The crystal's longest axis is normal to the interfaces, so it is polarised along them, and not across them. The glass was melted and quenched between the crystal's faces, with springs to keep the crystal whole, on the learned potential NEP89, and then annealed on the learned potential PET-MAD, while a restraint kept the layers from polarising along the normal. This one was chosen from 8 that r²SCAN relaxed, by their energies, gaps, built-in fields and odd coordinations. It was made with Hf, of which Zr then replaced half, in an ordered pattern. r²SCAN aged it by keeping whichever of 322 local disturbances lowered it, and relaxed its atoms and its period. The disorder of so small a cell leaves a built-in field of about 0.3 V/nm in the orthorhombic Hf₀.₅Zr₀.₅O₂, in r²SCAN. It is one model of many possible local structures.", "method": "Plane-wave PAW DFT in our DFT code, with waves that fade out about a cutoff of 510 eV and end at 561, the one k-point (¼, ¼, ¼) and 0.01 eV of Gaussian smearing. The meta-GGA r²SCAN and the screened hybrid HSE06 each relaxed all the atoms, at a fixed lattice. The learned potential PET-MAD, which knows no charge, relaxed 34 starts near this site and proposed 2 forms. Rough neutral single points, and then the relaxed states' orbitals, suggested which charges could be stable with the Fermi level between about 0.0 and 5.8 eV on HSE06's scale below. No charge past ±4 was tried, nor past ±2 in a cell that differs from the clean one only by an O atom or an added H. r²SCAN relaxed the likeliest forms, and some that were built by rule, with the charge +2, +1, 0, −1 or −2. In each charge that it held, it also relaxed any new form among the lowest two that another learned potential found from those forms and 32 or more distortions. That search had two rounds, whose starts and forms are counted together, repeats included. The second had more and other distortions, and handed up to twice as many forms to r²SCAN. HSE06 relaxed the lowest of them and further starts, with the charge +2, +1, 0, −1 or −2. Each charge's lowest state was then solved again, in every functional, with a free spin and a search for lower electronic states. A charge counts only if it stays at the defect. Its periodic images are removed by this study's own solution of Komsa and Pasquarello's model, with a Gaussian charge and a fitted dipole between layers of calculated permittivity, lined up at the far atoms. As a check, HSE06 relaxed each state again in a cell of twice the area, without that search. A layer's band edges are calculated apart, in the same functional on a k-mesh, and lined up by the potential at its inner atoms. They are the bulk material's, and lack a thin layer's confinement, though a monolayer's are those of the lone sheet. A crystal's have r²SCAN's shift from spin–orbit coupling, which nothing else has, and a glass's lie in the tails of its bands. No energy has vibrations or temperature.", "known_errors": "Against 10 measured levels of dangling bonds at Si and SiC under SiO₂, HSE06 was 0.58 eV off on average (28% of the gap). That failed our check, as it did no better between like cases than predicting no change. On Si its +1/0 levels were on average 0.31 eV too low (28%), and its 0/−1 levels 0.13 eV too high (12%). On SiC those of a C adatom over a second-layer C, which may not be the measured centre, were 2.01 eV too high (62%). Against 46 measured levels of main-group defects in bulk crystals, placed in the middle of such stacks' channels, HSE06 gave a value for 43, and was 0.13 eV off on average (7% of the gap). That missed our marks, but beat predicting no change between like cases. Against 24 measured levels of transition metals placed likewise, HSE06 was 0.18 eV off on average (13% of the gap). That passed our check. Against 9 measured levels in insulators, which are less surely assigned, HSE06 gave a value for 7, and was 0.54 eV off on average (8% of the insulator's calculated gap), mostly too low. That missed our marks, but beat predicting no change between like cases. Against 36 measured valence offsets at insulators, HSE06 was 0.73 eV off on average (36% of their size), mostly too low. That missed our marks, but beat predicting no change between like cases. HSE06's isotropic hyperfine couplings were a median of 22% from 9 measured ones. That missed our marks, but beat predicting no change between like cases. A 4×4 k-mesh moved r²SCAN's formation energies of seven defects by up to 0.03 eV (about 1%) in a stack on Si that is 12 Å wide, and a Si vacancy's by 0.18 eV (about 5%) in one of 11 Å. The search for forms had one round unless the method says two, and it can miss a lower one, above all in a glass. After one round, a harder search put some charge over 0.1 eV lower in r²SCAN in 18 of 70 random defects, by 0.55 eV on average (19% of those formation energies) and up to 1.3. After two, a third round did so in 8 of 50 others, by 0.47 eV on average (23% of those formation energies) and up to 1.0. A state with fewer than two unpaired electrons had our DFT code's light search for lower electronic states, and its standard one lowered none of 180 such states. In 139 defects, VASP's r²SCAN levels on the same structures differed by 0.02 eV on average (0.8% of the first layer's HSE06 gap).", "notes": ["In HSE06 the valence band of amorphous Al₂O₃ reaches into the gap of orthorhombic Hf₀.₅Zr₀.₅O₂, to 0.57 eV, so a level or a Fermi level under that lies in that band."], "conventions": "Edges, levels and orbitals count from each functional's own valence edge of orthorhombic Hf₀.₅Zr₀.₅O₂, where that layer comes nearest to the defect. A formation energy has the Fermi level there, and exchanges atoms with O₂ molecules. Atoms keep their numbers in the clean stack. The near atoms' places count from the defect's centre, with z across the layers. Each is at its periodic image nearest that, so a bond may cross the cell's edge. An IAO charge is an atom's charge in our DFT code's intrinsic atomic orbitals. A distortion includes any shift of whole layers against each other, which so small a cell can exaggerate.", "the_site_in_the_clean_stack_in_HSE06": {"atoms": [{"atom": "O87", "bonds_angstrom": ["Zr 2.020", "Hf 2.127", "Zr 2.177"], "bond_angles_degrees": [105.8, 126.2, 127.9], "iao_charge": -0.79}], "distances_between_its_neighbours_angstrom": [3.43, 3.7, 3.77]}, "band_edges_eV": {"HSE06": {"orthorhombic Hf₀.₅Zr₀.₅O₂": {"valence": 0.0, "conduction": 5.57}, "amorphous Al₂O₃": {"valence": 0.57, "conduction": 6.01}}, "HISS": {"orthorhombic Hf₀.₅Zr₀.₅O₂": {"valence": 0.0, "conduction": 6.44}, "amorphous Al₂O₃": {"valence": 0.57, "conduction": 7.08}}, "TASK": {"orthorhombic Hf₀.₅Zr₀.₅O₂": {"valence": 0.0, "conduction": 5.2}, "amorphous Al₂O₃": {"valence": 0.66, "conduction": 6.78}}, "r²SCAN": {"orthorhombic Hf₀.₅Zr₀.₅O₂": {"valence": 0.0, "conduction": 4.45}, "amorphous Al₂O₃": {"valence": 0.65, "conduction": 5.02}}, "G₀W₀ from HSE06, in the bulk crystal, on HSE06's scale, with no like correction to the defect's levels": {"known_error": "G₀W₀'s edges aren't shown to be better than the hybrids'. It has no vertex terms or vibrations, its gap of Si is 1.41 eV, or 26% over the 1.12 measured at room temperature, and a start from r²SCAN made seven crystals' gaps 6 to 15% narrower.", "orthorhombic Hf₀.₅Zr₀.₅O₂": {"valence": -0.77, "conduction": 5.62}}}, "lowest held charges as the Fermi level rises through the gap of orthorhombic Hf₀.₅Zr₀.₅O₂": {"HSE06": ["+2", "+1", "0", "−2"], "HISS": ["+2", "+1", "0", "−2"], "TASK": ["+2", "+1", "0", "−2"], "r²SCAN": ["+2", "+1", "0", "−2"]}, "charge_transition_levels": [{"charges": "+2/+1", "eV": {"HSE06": 3.6, "HISS": 4.18, "TASK": 3.17, "r²SCAN": 2.79}, "against orthorhombic Hf₀.₅Zr₀.₅O₂": {"in the gap": ["HSE06", "HISS", "TASK", "r²SCAN"]}, "in_HSE06": {"both_charges_can_be_the_lowest": true, "mass_weighted_distortion_angstrom_root_u": 3.7, "from the edges of orthorhombic Hf₀.₅Zr₀.₅O₂, eV": {"over_valence": 3.6, "under_conduction": 1.97}, "from the edges of amorphous Al₂O₃, eV": {"over_valence": 3.03, "under_conduction": 2.41}, "at the fixed atoms of charge +2": {"vertical_level_eV": 4.74, "relaxation_energy_eV": 1.14}, "at the fixed atoms of charge +1": {"vertical_level_eV": 2.42, "relaxation_energy_eV": 1.18}, "eV in a cell of twice the area": 3.59}}, {"charges": "+1/0", "eV": {"HSE06": 4.09, "HISS": 4.74, "TASK": 3.72, "r²SCAN": 3.34}, "against orthorhombic Hf₀.₅Zr₀.₅O₂": {"in the gap": ["HSE06", "HISS", "TASK", "r²SCAN"]}, "in_HSE06": {"both_charges_can_be_the_lowest": true, "mass_weighted_distortion_angstrom_root_u": 3.0, "from the edges of orthorhombic Hf₀.₅Zr₀.₅O₂, eV": {"over_valence": 4.09, "under_conduction": 1.47}, "from the edges of amorphous Al₂O₃, eV": {"over_valence": 3.52, "under_conduction": 1.91}, "at the fixed atoms of charge +1": {"vertical_level_eV": 5.03, "relaxation_energy_eV": 0.93}, "at the fixed atoms of charge 0": {"vertical_level_eV": 3.09, "relaxation_energy_eV": 1.01}, "eV in a cell of twice the area": 4.09}}, {"charges": "0/−1", "eV": {"HSE06": 5.21, "HISS": 5.99, "TASK": 4.8, "r²SCAN": 4.34}, "against orthorhombic Hf₀.₅Zr₀.₅O₂": {"in the gap": ["HSE06", "HISS", "TASK", "r²SCAN"]}, "in_HSE06": {"both_charges_can_be_the_lowest": false, "mass_weighted_distortion_angstrom_root_u": 2.5, "from the edges of orthorhombic Hf₀.₅Zr₀.₅O₂, eV": {"over_valence": 5.21, "under_conduction": 0.36}, "from the edges of amorphous Al₂O₃, eV": {"over_valence": 4.64, "under_conduction": 0.8}, "at the fixed atoms of charge −1": {"vertical_level_eV": 4.35, "relaxation_energy_eV": 0.86}, "eV in a cell of twice the area": 5.2}}, {"charges": "0/−2", "eV": {"HSE06": 5.14, "HISS": 5.91, "TASK": 4.75, "r²SCAN": 4.31}, "against orthorhombic Hf₀.₅Zr₀.₅O₂": {"in the gap": ["HSE06", "HISS", "TASK", "r²SCAN"]}, "in_HSE06": {"both_charges_can_be_the_lowest": true, "mass_weighted_distortion_angstrom_root_u": 7.1, "note": "The two charges differ in their bonds, so the distortion and any relaxation energy include that rebonding, which may have a barrier.", "from the edges of orthorhombic Hf₀.₅Zr₀.₅O₂, eV": {"over_valence": 5.14, "under_conduction": 0.43}, "from the edges of amorphous Al₂O₃, eV": {"over_valence": 4.57, "under_conduction": 0.87}, "eV in a cell of twice the area": 5.12}}, {"charges": "−1/−2", "eV": {"HSE06": 5.06, "HISS": 5.82, "TASK": 4.7, "r²SCAN": 4.27}, "against orthorhombic Hf₀.₅Zr₀.₅O₂": {"in the gap": ["HSE06", "HISS", "TASK", "r²SCAN"]}, "in_HSE06": {"both_charges_can_be_the_lowest": false, "mass_weighted_distortion_angstrom_root_u": 6.3, "note": "The two charges differ in their bonds, so the distortion and any relaxation energy include that rebonding, which may have a barrier.", "from the edges of orthorhombic Hf₀.₅Zr₀.₅O₂, eV": {"over_valence": 5.06, "under_conduction": 0.5}, "from the edges of amorphous Al₂O₃, eV": {"over_valence": 4.49, "under_conduction": 0.94}, "at the fixed atoms of charge −1": {"vertical_level_eV": 5.85, "relaxation_energy_eV": 0.79}, "at the fixed atoms of charge −2": {"vertical_level_eV": 4.12, "relaxation_energy_eV": 0.94}, "eV in a cell of twice the area": 5.03}}], "U = E(q+1) + E(q−1) − 2E(q), in eV, by q": {"+1": {"HSE06": 0.5, "HISS": 0.56, "TASK": 0.56, "r²SCAN": 0.56}, "0": {"HSE06": 1.12, "HISS": 1.25, "TASK": 1.08, "r²SCAN": 1.0}, "−1": {"HSE06": -0.15, "HISS": -0.17, "TASK": -0.1, "r²SCAN": -0.07}}, "charge_states": [{"charge": "+2", "formation_energy_eV": {"HSE06": -1.2, "HISS": -2.0, "r²SCAN": 0.61}, "in_HSE06": {"net_spin_moment_mu_B": 0, "atoms": [{"atom": "Zr13", "bonds_angstrom": {"O117": 2.021, "O109": 2.031, "O93": 2.089, "O78": 2.102, "O61": 2.225, "O126": 2.252}, "iao_charge": 1.59, "iao_charge_in_the_clean_stack": 1.62}, {"atom": "Hf19", "bonds_angstrom": {"O92": 2.017, "O73": 2.033, "O105": 2.052, "O111": 2.095, "O56": 2.124, "O64": 2.187}, "iao_charge": 1.51, "iao_charge_in_the_clean_stack": 1.53}, {"atom": "Zr24", "bonds_angstrom": {"O66": 1.992, "O55": 2.009, "O64": 2.08, "O59": 2.08, "O72": 2.232, "O71": 2.259}, "iao_charge": 1.58, "iao_charge_in_the_clean_stack": 1.62}], "distances_across_the_defect_angstrom": {"Hf19–Zr24": 3.83, "Zr13–Hf19": 4.14, "Zr13–Zr24": 4.27}, "largest_move_of_a_host_atom_angstrom": {"within 5 Å": 0.31, "beyond": 0.15}, "localised_orbitals": [{"eV": 4.58, "spin": "both", "filling": 0.0, "share_on_the_near_atoms": 0.84, "largest_shares": {"Zr13": 0.23, "Hf19": 0.13, "Zr24": 0.08, "O64": 0.07}}], "included_correction_for_periodic_images_eV": 0.17, "near_atoms_angstrom": {"O64": [-1.56, 1.41, 0.8], "Zr13": [1.35, -1.57, -1.05], "Hf19": [-0.09, 2.29, -0.56], "Zr24": [-1.34, -0.27, 2.0], "O59": [-0.98, -2.12, 1.12], "O55": [0.58, -0.24, 2.59], "O61": [2.5, -0.69, 0.64], "O105": [-1.47, 1.38, -1.77], "O126": [0.64, -0.2, -2.69], "O56": [1.16, 2.26, 1.16], "O93": [-0.54, -2.33, -1.53], "O92": [1.7, 1.92, -1.41], "O71": [-3.02, -0.7, 0.56], "Hf28": [2.31, 0.88, 2.11], "O78": [1.51, -3.03, 0.45], "Hf20": [-2.41, -2.42, -0.51], "Zr15": [-3.31, 0.87, -0.84], "O109": [2.98, -0.82, -2.01], "O73": [-0.79, 3.87, 0.5], "O72": [-1.62, 1.36, 3.5], "O111": [-0.37, 3.68, -2.1], "O117": [1.91, -3.15, -2.17], "O66": [-2.8, -0.94, 3.18]}}, "change of HSE06's formation energy in a cell of twice the area, eV": 0.02}, {"charge": "+1", "formation_energy_eV": {"HSE06": 2.4, "HISS": 2.18, "r²SCAN": 3.39}, "in_HSE06": {"net_spin_moment_mu_B": 1, "atoms": [{"atom": "Zr13", "bonds_angstrom": {"O109": 2.043, "O93": 2.108, "O78": 2.122, "O117": 2.15, "O61": 2.232, "O126": 2.288}, "iao_charge": 1.46, "iao_charge_in_the_clean_stack": 1.62}, {"atom": "Hf19", "bonds_angstrom": {"O92": 2.018, "O105": 2.063, "O73": 2.077, "O56": 2.136, "O111": 2.16, "O64": 2.201}, "iao_charge": 1.39, "iao_charge_in_the_clean_stack": 1.53}, {"atom": "Zr24", "bonds_angstrom": {"O55": 2.015, "O66": 2.032, "O64": 2.089, "O59": 2.095, "O71": 2.257, "O72": 2.276}, "iao_charge": 1.5, "iao_charge_in_the_clean_stack": 1.62}], "distances_across_the_defect_angstrom": {"Hf19–Zr24": 3.64, "Zr13–Hf19": 3.88, "Zr13–Zr24": 4.0}, "largest_move_of_a_host_atom_angstrom": {"within 5 Å": 0.16, "beyond": 0.06}, "hirshfeld_spins": {"Zr13": 0.3, "Hf19": 0.22, "Zr24": 0.16}, "hyperfine_couplings_MHz": [{"atom": "Zr13", "isotope": "Zr-91", "isotropic": -137.8, "principal_values": [-169.7, -123.8, -119.8]}, {"atom": "Hf19", "isotope": "Hf-177", "isotropic": 84.7, "principal_values": [76.5, 77.6, 100.1]}, {"atom": "Zr24", "isotope": "Zr-91", "isotropic": -26.2, "principal_values": [-40.2, -20.2, -18.3]}, {"atom": "O64", "isotope": "O-17", "isotropic": -10.2, "principal_values": [-17.6, -6.6, -6.5]}], "localised_orbitals": [{"eV": 2.83, "spin": "up", "filling": 1.0, "share_on_the_near_atoms": 0.89, "largest_shares": {"Zr13": 0.26, "Hf19": 0.17, "Zr24": 0.12, "O64": 0.06}}, {"eV": 4.82, "spin": "down", "filling": 0.0, "share_on_the_near_atoms": 0.84, "largest_shares": {"Zr13": 0.22, "Hf19": 0.15, "Zr24": 0.14, "O64": 0.05}}, {"eV": 5.41, "spin": "up", "filling": 0.0, "share_on_the_near_atoms": 0.5, "largest_shares": {"Zr13": 0.24, "Zr24": 0.09, "Zr22": 0.04}}], "included_correction_for_periodic_images_eV": 0.04, "near_atoms_angstrom": {"Zr13": [1.26, -1.44, -0.95], "Hf19": [-0.09, 2.17, -0.54], "Zr24": [-1.28, -0.25, 1.9], "O64": [-1.7, 1.47, 0.8], "O55": [0.6, -0.28, 2.62], "O59": [-1.06, -2.21, 1.18], "O105": [-1.51, 1.38, -1.8], "O61": [2.57, -0.7, 0.7], "O56": [1.17, 2.28, 1.19], "O126": [0.62, -0.19, -2.76], "O93": [-0.56, -2.36, -1.51], "O92": [1.72, 1.92, -1.4], "O71": [-3.02, -0.72, 0.53], "Hf28": [2.32, 0.87, 2.11], "O78": [1.49, -2.99, 0.48], "Hf20": [-2.41, -2.44, -0.52], "Zr15": [-3.32, 0.87, -0.84], "O109": [2.92, -0.81, -1.95], "O73": [-0.77, 3.84, 0.5], "O72": [-1.58, 1.37, 3.47], "O111": [-0.36, 3.64, -2.09], "O117": [1.87, -3.12, -2.15], "O66": [-2.75, -0.92, 3.13]}}, "change of HSE06's formation energy in a cell of twice the area, eV": 0.01}, {"charge": "0", "formation_energy_eV": {"HSE06": 6.49, "HISS": 6.92, "r²SCAN": 6.74}, "in_HSE06": {"net_spin_moment_mu_B": 0, "atoms": [{"atom": "Zr13", "bonds_angstrom": {"O109": 2.067, "O93": 2.11, "O78": 2.139, "O61": 2.245, "O126": 2.309, "O117": 2.328}, "iao_charge": 1.36, "iao_charge_in_the_clean_stack": 1.62}, {"atom": "Hf19", "bonds_angstrom": {"O92": 2.019, "O105": 2.078, "O73": 2.13, "O56": 2.142, "O64": 2.205, "O111": 2.267}, "iao_charge": 1.29, "iao_charge_in_the_clean_stack": 1.53}, {"atom": "Zr24", "bonds_angstrom": {"O55": 2.016, "O64": 2.097, "O59": 2.103, "O66": 2.11, "O71": 2.279, "O72": 2.33}, "iao_charge": 1.4, "iao_charge_in_the_clean_stack": 1.62}], "distances_across_the_defect_angstrom": {"Hf19–Zr24": 3.45, "Zr13–Hf19": 3.65, "Zr13–Zr24": 3.76}, "largest_move_of_a_host_atom_angstrom": {"within 5 Å": 0.07, "beyond": 0.03}, "localised_orbitals": [{"eV": 3.38, "spin": "both", "filling": 1.0, "share_on_the_near_atoms": 0.89, "largest_shares": {"Zr13": 0.26, "Hf19": 0.19, "Zr24": 0.16, "O64": 0.04}}, {"eV": 5.66, "spin": "both", "filling": 0.0, "share_on_the_near_atoms": 0.38, "largest_shares": {"Zr13": 0.1, "Zr24": 0.08, "Zr42": 0.05, "Zr22": 0.04}}], "included_correction_for_periodic_images_eV": 0.0, "near_atoms_angstrom": {"Zr13": [1.17, -1.34, -0.87], "Hf19": [-0.09, 2.06, -0.5], "Zr24": [-1.22, -0.24, 1.81], "O64": [-1.78, 1.51, 0.79], "O55": [0.61, -0.3, 2.65], "O105": [-1.54, 1.39, -1.83], "O59": [-1.1, -2.25, 1.2], "O61": [2.61, -0.72, 0.73], "O126": [0.61, -0.17, -2.78], "O56": [1.18, 2.3, 1.21], "O93": [-0.56, -2.38, -1.5], "O92": [1.72, 1.93, -1.39], "O71": [-3.03, -0.73, 0.52], "Hf28": [2.3, 0.86, 2.1], "O78": [1.48, -2.96, 0.49], "Hf20": [-2.4, -2.44, -0.52], "Zr15": [-3.32, 0.87, -0.84], "O109": [2.88, -0.8, -1.91], "O73": [-0.76, 3.82, 0.5], "O72": [-1.56, 1.38, 3.45], "O111": [-0.37, 3.64, -2.11], "O66": [-2.73, -0.91, 3.12], "O117": [1.87, -3.15, -2.17]}}, "change of HSE06's formation energy in a cell of twice the area, eV": 0.0}, {"charge": "−1", "formation_energy_eV": {"HSE06": 11.7, "HISS": 12.91, "r²SCAN": 11.08}, "in_HSE06": {"net_spin_moment_mu_B": 1, "atoms": [{"atom": "Zr13", "bonds_angstrom": {"O93": 2.129, "O109": 2.13, "O78": 2.173, "O126": 2.283, "O61": 2.297, "O117": 2.468, "Hf19": 3.556}, "iao_charge": 1.25, "iao_charge_in_the_clean_stack": 1.62}, {"atom": "Hf19", "bonds_angstrom": {"O92": 2.015, "O105": 2.095, "O73": 2.13, "O56": 2.141, "O64": 2.207, "O111": 2.291, "Zr13": 3.556}, "iao_charge": 1.29, "iao_charge_in_the_clean_stack": 1.53}, {"atom": "Zr24", "bonds_angstrom": {"O55": 2.053, "O59": 2.095, "O64": 2.105, "O66": 2.175, "O71": 2.282, "O72": 2.419}, "iao_charge": 1.28, "iao_charge_in_the_clean_stack": 1.62}], "distances_across_the_defect_angstrom": {"Hf19–Zr24": 3.39, "Zr13–Hf19": 3.56, "Zr13–Zr24": 3.56}, "largest_move_of_a_host_atom_angstrom": {"within 5 Å": 0.16, "beyond": 0.07}, "hirshfeld_spins": {"Zr13": 0.24, "Zr24": 0.23, "Hf20": 0.09, "Hf28": 0.05}, "hyperfine_couplings_MHz": [{"atom": "Zr13", "isotope": "Zr-91", "isotropic": 36.5, "principal_values": [27.3, 31.5, 50.7]}, {"atom": "Zr24", "isotope": "Zr-91", "isotropic": 27.9, "principal_values": [17.7, 26.4, 39.6]}, {"atom": "Hf20", "isotope": "Hf-177", "isotropic": -10.7, "principal_values": [-13.4, -12.8, -6.0]}, {"atom": "Hf19", "isotope": "Hf-177", "isotropic": 10.9, "principal_values": [9.8, 10.5, 12.5]}], "localised_orbitals": [{"eV": 3.12, "spin": "up", "filling": 1.0, "share_on_the_near_atoms": 0.89, "largest_shares": {"Zr13": 0.25, "Zr24": 0.18, "Hf19": 0.17, "O64": 0.04}}, {"eV": 3.4, "spin": "down", "filling": 1.0, "share_on_the_near_atoms": 0.89, "largest_shares": {"Zr13": 0.27, "Hf19": 0.19, "Zr24": 0.18, "O64": 0.04}}, {"eV": 4.64, "spin": "up", "filling": 1.0, "share_on_the_near_atoms": 0.83, "largest_shares": {"Zr13": 0.22, "Zr24": 0.19, "Hf20": 0.06, "O93": 0.05}}, {"eV": 5.68, "spin": "down", "filling": 0.0, "share_on_the_near_atoms": 0.62, "largest_shares": {"Zr24": 0.14, "Zr13": 0.13, "Hf20": 0.06, "Zr15": 0.04}}], "included_correction_for_periodic_images_eV": 0.04, "near_atoms_angstrom": {"Zr13": [1.07, -1.28, -0.82], "Zr24": [-1.21, -0.26, 1.71], "Hf19": [-0.07, 2.07, -0.49], "O64": [-1.81, 1.52, 0.76], "O55": [0.61, -0.35, 2.67], "O105": [-1.52, 1.41, -1.85], "O126": [0.58, -0.17, -2.75], "O59": [-1.13, -2.29, 1.22], "O61": [2.65, -0.75, 0.76], "O56": [1.2, 2.35, 1.21], "O93": [-0.56, -2.48, -1.49], "O92": [1.71, 1.98, -1.41], "Hf28": [2.26, 0.84, 2.07], "O71": [-3.12, -0.73, 0.55], "O78": [1.47, -2.95, 0.51], "Hf20": [-2.39, -2.41, -0.51], "O109": [2.84, -0.78, -1.9], "Zr15": [-3.29, 0.86, -0.84], "O73": [-0.76, 3.82, 0.51], "O72": [-1.57, 1.4, 3.43], "O111": [-0.38, 3.65, -2.11], "O66": [-2.72, -0.91, 3.14], "O117": [1.9, -3.17, -2.18]}}, "change of HSE06's formation energy in a cell of twice the area, eV": -0.01}, {"charge": "−2", "formation_energy_eV": {"HSE06": 16.77, "HISS": 18.74, "r²SCAN": 15.35}, "in_HSE06": {"net_spin_moment_mu_B": 0, "atoms": [{"atom": "Zr13", "bonds_angstrom": {"O109": 2.09, "O93": 2.127, "O78": 2.15, "O61": 2.228, "O126": 2.282, "O117": 2.286}, "iao_charge": 1.37, "iao_charge_in_the_clean_stack": 1.62}, {"atom": "Hf19", "bonds_angstrom": {"O92": 2.031, "O73": 2.136, "O105": 2.149, "O64": 2.196, "O56": 2.225, "O111": 2.583}, "iao_charge": 1.09, "iao_charge_in_the_clean_stack": 1.53}, {"atom": "Zr24", "bonds_angstrom": {"O55": 2.047, "O64": 2.151, "O59": 2.161, "O66": 2.246, "O71": 2.323, "O72": 2.384}, "iao_charge": 1.11, "iao_charge_in_the_clean_stack": 1.62}], "distances_across_the_defect_angstrom": {"Hf19–Zr24": 3.11, "Zr13–Hf19": 3.53, "Zr13–Zr24": 3.64}, "new_bonds_angstrom": {"Zr12–O56": 2.35}, "largest_move_of_a_host_atom_angstrom": {"within 5 Å": 0.56, "beyond": 0.2}, "localised_orbitals": [{"eV": 2.97, "spin": "both", "filling": 1.0, "share_on_the_near_atoms": 0.89, "largest_shares": {"Hf19": 0.25, "Zr24": 0.18, "Zr13": 0.17, "Hf28": 0.08}}, {"eV": 4.35, "spin": "both", "filling": 1.0, "share_on_the_near_atoms": 0.84, "largest_shares": {"Zr24": 0.24, "Hf19": 0.14, "Hf28": 0.1, "Zr13": 0.08}}, {"eV": 5.79, "spin": "both", "filling": 0.0, "share_on_the_near_atoms": 0.44, "largest_shares": {"Zr13": 0.13, "Zr24": 0.07, "Zr22": 0.06, "Hf28": 0.06}}, {"eV": 5.99, "spin": "both", "filling": 0.0, "share_on_the_near_atoms": 0.44, "largest_shares": {"Zr13": 0.25}}], "included_correction_for_periodic_images_eV": 0.15, "near_atoms_angstrom": {"Zr13": [1.15, -1.32, -0.88], "Hf19": [-0.08, 1.94, -0.32], "Zr24": [-1.15, -0.18, 1.7], "O64": [-1.97, 1.56, 0.72], "O105": [-1.49, 1.43, -1.86], "O61": [2.6, -0.71, 0.7], "O55": [0.61, -0.53, 2.69], "O92": [1.63, 1.82, -1.41], "O59": [-1.13, -2.28, 1.21], "O126": [0.6, -0.24, -2.82], "O93": [-0.56, -2.43, -1.49], "Hf28": [2.05, 0.83, 2.0], "O56": [1.61, 2.59, 0.98], "O71": [-3.08, -0.75, 0.54], "O78": [1.46, -2.92, 0.52], "Hf20": [-2.39, -2.43, -0.5], "Zr15": [-3.27, 0.87, -0.84], "O109": [2.88, -0.79, -1.93], "O73": [-0.72, 3.79, 0.54], "O72": [-1.57, 1.41, 3.43], "O117": [1.86, -3.09, -2.15], "O66": [-2.7, -0.89, 3.16], "O111": [-0.41, 3.74, -2.13]}}, "change of HSE06's formation energy in a cell of twice the area, eV": -0.04, "higher_forms_without_the_electronic_search": {"HSE06": [{"eV_higher": 0.09, "net_spin_moment_mu_B": 0}], "r²SCAN": [{"eV_higher": 0.08, "net_spin_moment_mu_B": 0}]}}], "agreement_of_the_functionals": {"formation_energies_of_one_sign": "4 of 5"}, "run_times": ["r²SCAN relaxation in our DFT code, 10 runs (284 to 285 atoms): 179 to 1,108 s each on 16 vCPUs (AMD EPYC, Intel Xeon).", "search of the defect's forms with the learned potential PET-MAD, 2 runs (284 atoms): 187 to 323 s each on 16 vCPUs (AMD EPYC).", "r²SCAN single point with a search for lower states in our DFT code, 6 runs (284 to 285 atoms): 318 to 2,437 s each on 16 vCPUs (AMD EPYC, Intel Xeon).", "r²SCAN rough single points on the proposed forms in our DFT code (284 atoms): 78 s on 16 vCPUs (Intel Xeon 6975P-C).", "relaxations with a learned potential, and not DFT, 10 runs (284 atoms): 6 to 19 s each on one shared H100.", "HSE06 relaxation in our DFT code, 5 runs (284 to 285 atoms): 562 to 2,225 s each on 16 vCPUs (AMD EPYC, Intel Xeon).", "HSE06 single point with a search for lower states in our DFT code (285 atoms): 51 s on one H200.", "HSE06 relaxation in our DFT code, 2 runs (284 atoms): 778 to 791 s each on 32 vCPUs (AMD EPYC).", "HSE06 single point with a search for lower states in our DFT code, 12 runs (284 atoms): 993 to 5,224 s each on 32 vCPUs (AMD EPYC, Intel Xeon).", "HISS single point with a search for lower states in our DFT code, 5 runs (284 atoms): 1,256 to 2,855 s each on 32 vCPUs (AMD EPYC, Intel Xeon).", "HISS single point with a search for lower states in our DFT code (285 atoms): 72 s on one H200.", "TASK single point with a search for lower states in our DFT code, 6 runs (284 to 285 atoms): 287 to 1,103 s each on 16 vCPUs (AMD EPYC, Intel Xeon).", "HSE06 relaxation in our DFT code, 6 runs (569 to 570 atoms): 32 to 286 s each on one H100."]}